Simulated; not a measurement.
{"formula": "NaBiSnS3", "space_group": "P2_1/m", "property": "refractive index and optical absorption", "method": {"name": "r²SCAN with spin–orbit coupling, by independent particles, with the shift that would give HSE06's gap without the coupling, and without excitons, local fields or phonons", "program": "dft", "known_error": "In our tests it missed 15 measured gaps of compounds of Tl, Pb or Bi by 0.4 eV on average, mostly too low, and eight refractive indices were 4% too high."}, "notes": ["Each transition is smeared by 0.1 eV, which limits how well an onset is placed.", "Local fields would lower the index and the absorption most for light polarised perpendicular to its layers. In our tests on four layered semiconductors, that index less the one within the layers was 0.2 to 0.6 too high, so a large birefringence may be half the real one, and a small one many times too small or of the wrong sign.", "The remaining notes are on the crystal's structure and ground state.", "Without spin–orbit coupling, the gap in r²SCAN+rVV10 of a compound of Pb, Bi or Po can be far wider than the real one, as it is in PbTe and Bi₂Te₃.", "With spin–orbit coupling a gap in r²SCAN+rVV10 is usually too narrow, so it needn't be nearer the real one than the gap without."], "caution": "Some of these results are doubtful; see the notes after them.", "values": {"refractive_index_at_long_wavelengths": 3.08, "electronic_permittivity": 9.49, "refractive_index_at_589_nm": 3.63, "refractive_index_at_589_nm_by_polarisation": {"at 4° from a": 3.41, "nearly perpendicular to the ab plane": 3.6, "along b": 3.86}, "birefringence_at_long_wavelengths": 0.113, "birefringence_at_589_nm": 0.452, "abbe_number": null, "onset_of_direct_absorption_at_1_per_μm_eV": 1.6, "onset_above_band_gap_eV": 0.14, "onset_of_direct_absorption_at_10_per_μm_eV": 2.01, "direct_absorption_at_589_nm_per_μm": 12, "efficiency_of_an_ideal_solar_cell_0.5_μm_thick_by_direct_absorption_percent": 26.8}, "structure": {"cell": {"a": 6.852, "b": 3.938, "c": 11.501, "beta": 104.08}, "sites": [["Na", "2e", 0.0636, 0.25, 0.1662], ["Bi", "2e", 0.5544, 0.25, 0.15], ["Sn", "2e", 0.3168, 0.25, 0.5465], ["S", "2e", 0.2309, 0.25, 0.9476], ["S", "2e", 0.6275, 0.25, 0.7402], ["S", "2e", 0.8591, 0.25, 0.367]], "relaxed_in": "r²SCAN+rVV10", "starting_structure": "a calculated one from the Alexandria database"}, "ground_state": {"method": "r²SCAN+rVV10", "program": "dft", "energy_above_hull_meV_per_atom": 55, "magnetic_order": "none"}, "notes_on_the_results": {"notes": ["Every transition is moved up by 0.28 eV, which without the coupling would make the least direct gap 2.02 eV, as in HSE06. The coupling narrows r²SCAN's least direct gap by 0.43 eV, to 1.30 eV, which the shift makes 1.58 eV. It narrows r²SCAN's band gap by 0.40 eV, and the same change turns the 1.86 eV in HSE06 into 1.46 eV.", "Some polarisation reaches 1 per μm at 1.58 eV, and at 1.66 eV all of them do, a spread of 0.08 eV. The first polarisation lies at 36° from c and the last along b, 90° apart.", "Up to 9 eV, the mean ε₂, smoothed by 0.1 eV, has a peak of 13 at 3.8 eV.", "Light of 589 nm lies above the direct gap, so the index there is the real part of a complex one, which we haven't tested and which can change fast with the wavelength. The mean index rises by 0.1934 from 656 to 486 nm, for an Abbe number of 13.6, which doesn't count, since the crystal absorbs at or near those wavelengths.", "Sunlight (AM1.5G) offers 30.3 mA/cm² above the band gap of 1.46 eV, of which a film 500 nm thick on a mirror, with no reflection at its front, absorbs 25.1 by direct transitions. With only the radiative loss of a perfect absorber with that gap, a film's efficiency would be 26.8%.", "Without the coupling, by the same functional and shift, absorption would reach 1 per μm at 2.07 eV, which is 0.21 eV above its band gap of 1.86 eV; the spread between polarisations would be 0.34 eV; at 589 nm the absorption would be 1.4 per μm and the index 3.52; a film's efficiency would be 19.0%."]}, "run_times": {"this_property": ["r²SCAN single point, 2 runs (12 atoms): 14 s (36 k-points) and 30 s (144 k-points) on 4 vCPUs (Intel Xeon).", "r²SCAN single point with band energies (12 atoms, 36 k-points, bands at 94 k-points): 13 s on 16 vCPUs (Intel Xeon).", "r²SCAN single point with band energies, 2 runs (12 atoms, 36 k-points): 10 s (bands at 11 k-points) and 30 s (bands at 38 k-points) on 4 vCPUs (Intel Xeon).", "HSE06 single point with band energies (12 atoms, 32 k-points, bands at 6 k-points): 12 s on 16 vCPUs (AMD EPYC).", "r²SCAN+SOC single point with band energies (12 atoms, 36 k-points, with a search for the band edges over many further k-points): 19 s on 16 vCPUs (Intel Xeon).", "r²SCAN+SOC single point with independent-particle optics (12 atoms, 50 k-points, 1,350-point k-mesh for the optics, 224 bands): 4.8 min on 16 vCPUs (AMD EPYC).", "r²SCAN single point with independent-particle optics (12 atoms, 50 k-points, 1,350-point k-mesh for the optics, 112 bands): 2.0 min on 16 vCPUs (Intel Xeon).", "r²SCAN single point with independent-particle optics (12 atoms, 60 k-points, 30-point k-mesh for the optics, 112 bands, k·p interpolation between the k-points): 83 s on 4 vCPUs (Intel Xeon).", "Together these used 2.2 vCPU-hours."]}}